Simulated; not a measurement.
{"formula": "C10H18CaCl2N2O4", "space_group": "P2_1/c", "property": "band gap", "method": {"name": "HSE06, without phonons or spin–orbit coupling, but for the values that name the coupling", "program": "dft"}, "notes": ["HSE06's band edges were sought on its k-mesh, at points where the ground state's bands lie at or near their edges, and where its own levels pointed to a narrower gap. So a place that symmetry doesn't fix is usually taken from those bands, and is only rough.", "Coordinates of k are in the reciprocal axes of the conventional cell."], "structure": {"cell": {"a": 10.581, "b": 9.197, "c": 7.417, "beta": 107.44}, "sites": [["Ca", "2a", 0, 0, 0], ["C", "4e", 0.0906, 0.1393, 0.633], ["C", "4e", 0.2011, 0.1018, 0.5473], ["C", "4e", 0.3306, 0.1812, 0.6454], ["C", "4e", 0.3755, 0.5686, 0.2077], ["C", "4e", 0.3998, 0.078, 0.8053], ["O", "4e", 0.0477, 0.2335, 0.1085], ["O", "4e", 0.052, 0.0404, 0.7212], ["N", "4e", 0.2355, 0.5571, 0.0784], ["H", "4e", 0.1648, 0.1224, 0.396], ["H", "4e", 0.1698, 0.6032, 0.1396], ["H", "4e", 0.2261, 0.606, 0.9493], ["H", "4e", 0.3119, 0.2097, 0.1895], ["H", "4e", 0.3533, 0.0802, 0.9185], ["H", "4e", 0.3896, 0.1914, 0.5477], ["H", "4e", 0.3818, 0.6623, 0.2991], ["H", "4e", 0.4394, 0.585, 0.1181], ["H", "4e", 0.5054, 0.1001, 0.8635], ["Cl", "4e", 0.2551, 0.5877, 0.6718]], "relaxed_in": "r²SCAN+rVV10", "starting_structure": "a measured one from the Crystallography Open Database"}, "values": {"band_gap_eV": 6.67, "gap_type": "indirect, but nearly direct", "valence_top_at": "near k = (0.3, 0, −0.2)", "conduction_bottom_at": "Γ", "least_direct_gap_eV": 6.69, "least_direct_gap_at": "zone-boundary point k = (0.5, 0, 0)", "band_gap_with_spin_orbit_eV": 6.67}, "ground_state": {"method": "r²SCAN+rVV10", "program": "dft", "energy_above_hull_meV_per_atom": 113, "band_gap_eV": 5.5, "magnetic_order": "none"}, "notes_on_the_results": {"notes": ["At their nearest, the two edges' k-points lie 0.22 Å⁻¹ apart.", "Spin–orbit coupling doesn't change the gap in r²SCAN on this structure, and so is taken not to change HSE06's."], "on_the_method": {"known_error": "In our tests on 19 crystals other than halides to which it gave over 6 eV, HSE06 missed the measured gap, mostly an edge of absorption, by 0.65 eV on average, and was usually too narrow."}}, "run_times": {"this_property": ["HSE06 single point with band energies (74 atoms, 12 k-points, bands at 8 k-points): 41 s on 32 vCPUs (AMD EPYC).", "r²SCAN single point, 2 runs (74 atoms): 11 s (20 k-points) and 20 s (60 k-points) on 16 vCPUs (AMD EPYC).", "r²SCAN single point with band energies, 3 runs (74 atoms, 20 k-points): from 17 s (bands at 10 k-points) to 36 s (bands at 63 k-points) on 16 vCPUs (AMD EPYC), summing to 79 s.", "r²SCAN+SOC single point with band energies (74 atoms, 20 k-points, with a search for the band edges over many further k-points): 66 s on 16 vCPUs (AMD EPYC).", "Together these used 69 vCPU-minutes.", "Of these, the runs added for a study of the band edges with spin–orbit coupling (methods run: r²SCAN, r²SCAN+SOC) used 47 vCPU-minutes.", "A calculation may also rest on runs that weren't added for it."]}}